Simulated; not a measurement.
{"material": "amorphous Si₅₉Al₃₂Zr₉ oxynitride with 32% N", "family": "silicate glasses and oxynitrides", "design": {"base": "Si", "second": "Al", "second_percent": 32, "third": "Zr", "third_percent": 9, "fourth": null, "fourth_percent": 0, "nitrogen": 32}, "nominal_atomic_percent": {"Al": 12.37, "N": 19.63, "O": 41.71, "Si": 22.81, "Zr": 3.48}, "method": "The learned potential PET-MAD-S 1.6 cooled 6 melts of about 100 atoms (starting temperature 3800 to 4400 K) at 83 to 96 K/ps, with its pressure corrected to DFT's, to 45% of their starting temperature, and then to 300 K in a few ps. r²SCAN+rVV10 then relaxed each glass's atoms and volume at 0 K. Springs kept the hot anions from pairing. So fast a quench leaves more disorder than a real glass has, and the composition may really crystallise or unmix. VASP then calculated the cells in r²SCAN+rVV10 at one k-point, without spin. A cell counts as relaxed if no force is over 0.15 eV/Å. A learned potential proposes how the ions follow a strain or a field, and directions in which it slides are pinned. That can leave one cell's modulus a fifth too high. The moduli are Voigt's averages, an upper bound. Neighbours are counted within 1.32 times the cation's usual distance to its three nearest anions, and their means are over the cations. The mean bond length averages each kind of bond's median. The formation energy is from the elements' crystals and molecules, whose runs had their own cutoff and k-meshes, with no correction. The electrons' responses are plain r²SCAN's. The spectrum is of independent electrons on a finer mesh, with the empty bands raised by HSE06's shift. Tauc's line is fitted where α is 30,000 to 200,000 per cm, and no gap is given where it ends well below the cells' lowest transitions. The index is at 633 nm, from ε∞ in a finite field, with that spectrum's dispersion.", "check_against_measurements": {"summary": "Against measurements on dense films and bulk glasses of oxides and oxynitrides, this method's mean error, and its root-mean-square error in a change, were: density 1% low and 5% (45 cases); Young's modulus 18% low and 21% (29 cases); index 1% high and 3% (34 cases); dielectric constant κ 3% low and 37% (76 cases); Tauc gap 13% low and 23% (31 cases, and 1 with no value). Over amorphous materials of all sorts, they were 1% high and 2% for 50 bond lengths, and 1% high and 13% for 53 coordination numbers. No formation energy or thermal conductivity was compared.", "properties": {"density": {"bar": "met", "least_change_taken_as_resolved": "12%"}, "Young's modulus": {"bar": "missed, with an error in a change of 21% (23% among films), against a bar of 11% and 64% for predicting no change", "least_change_taken_as_resolved": "26%"}, "refractive index": {"bar": "missed, with an error in a change of 4.1% among films, against a bar of 3.5% and 19% for predicting no change", "least_change_taken_as_resolved": "7%"}, "dielectric constant κ": {"bar": "missed, with an error in a change of 37% (45% among films), against a bar of 15% and 90% for predicting no change", "least_change_taken_as_resolved": "45%"}, "Tauc gap": {"bar": "missed, with an error in a change of 23%, against a bar of 9% and 39% for predicting no change", "least_change_taken_as_resolved": "26%"}, "mean bond length": {"bar": "missed, with an error in a change of 2.7% among films, against a bar of 2% and 22% for predicting no change", "least_change_taken_as_resolved": "4%"}, "mean coordination number": {"bar": "missed, with an error in a change of 13% (15% among films), against a bar of 10% and 69% for predicting no change", "least_change_taken_as_resolved": "17%"}}}, "density_g_per_cm3": {"mean": 3.043, "standard_error": 0.054, "cells": 6}, "youngs_modulus_gpa": {"mean": 132.438, "standard_error": 7.484, "cells": 6}, "refractive_index": {"mean": 1.778, "standard_error": 0.018, "cells": 4}, "static_dielectric_constant": {"mean": 7.965, "standard_error": 0.261, "cells": 4}, "tauc_gap_ev": {"mean": 3.946, "standard_error": 0.288, "cells": 4}, "mean_coordination": {"mean": 4.22, "standard_error": 0.032, "cells": 6}, "mean_bond_length_angstrom": {"mean": 1.779, "standard_error": 0.004, "cells": 6}, "formation_energy_ev_per_atom": {"mean": -2.414, "standard_error": 0.007, "cells": 6}, "reuss_lower_bound_on_youngs_modulus_gpa": 123.799, "neighbours": {"Al": {"N": {"number": 1.473, "median_distance_angstrom": 1.864}, "O": {"number": 2.73, "median_distance_angstrom": 1.804}}, "N": {"Al": {"number": 0.924, "median_distance_angstrom": 1.864}, "Si": {"number": 1.958, "median_distance_angstrom": 1.714}, "Zr": {"number": 0.271, "median_distance_angstrom": 2.135}}, "O": {"Al": {"number": 0.808, "median_distance_angstrom": 1.804}, "Si": {"number": 1.264, "median_distance_angstrom": 1.637}, "Zr": {"number": 0.356, "median_distance_angstrom": 2.165}}, "Si": {"N": {"number": 1.686, "median_distance_angstrom": 1.714}, "O": {"number": 2.307, "median_distance_angstrom": 1.637}}, "Zr": {"N": {"number": 1.524, "median_distance_angstrom": 2.135}, "O": {"number": 4.238, "median_distance_angstrom": 2.165}}}, "spectrum": {"note": "Near and below the gap it includes the defect states that so fast a quench leaves.", "photon_energy_ev": [2.9, 3.4, 3.9, 4.4, 4.9, 5.4, 5.9, 6.4, 6.9], "epsilon_2": [0.0, 0.0, 0.001, 0.036, 0.195, 0.403, 0.551, 0.722, 1.003]}, "notes_on_the_results": {"remarks": ["HSE06's highest filled and lowest empty levels at Γ, which may be a defect's, lie 4.00, 4.68, 4.03, 4.24 eV apart in the cells. It puts the six levels on each side of the gap 1.03 eV further apart, on average, than r²SCAN does.", "Tauc's line is fitted to the cells' mean r²SCAN spectrum of independent electrons, raised by that much, where α is 30,000 to 200,000 cm⁻¹. α first reaches 10,000 cm⁻¹ at 4.65 eV and 100,000 cm⁻¹ at 6.20 eV.", "The cells' own indices are 1.773, 1.756, 1.830, 1.753, and those cells' mean density is 3.019 g/cm³."]}, "run_times": ["melt and quench on the learned potential PET-MAD-S 1.6 (with VASP's single points, to correct its pressure), 6 runs (98 to 101 atoms): 5,999 to 6,560 s each on 4 vCPUs (AMD EPYC).", "r²SCAN+rVV10 relaxation in VASP, 6 runs (98 to 101 atoms): 351 to 848 s each on 16 vCPUs (AMD EPYC).", "r²SCAN response to a field in VASP, 4 runs (98 to 101 atoms): 1,294 to 1,784 s each on 16 vCPUs (AMD EPYC).", "r²SCAN+rVV10 force constants in VASP, 4 runs (98 to 101 atoms): 398 to 785 s each on 16 vCPUs (AMD EPYC, Intel Xeon).", "r²SCAN+rVV10 elastic constants in VASP, 6 runs (98 to 101 atoms): 833 to 1,848 s each on 16 vCPUs (AMD EPYC).", "HSE06 levels in VASP, 4 runs (98 to 101 atoms): 140 to 251 s each on 16 vCPUs (AMD EPYC).", "r²SCAN optical spectrum in VASP, 4 runs (98 to 101 atoms): 554 to 1,390 s each on 16 vCPUs (AMD EPYC)."]}